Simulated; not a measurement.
{"formula": "CsTa(AsO4)2", "space_group": "C2/m", "property": "spin–orbit splittings at the band edges", "method": {"name": "r²SCAN with spin–orbit coupling", "program": "dft", "known_error": "In our tests on 11 semiconductors with no atom heavier than tellurium, r²SCAN's split-off energies were typically 5% under the measured ones (in Carrier and Wei, arXiv:cond-mat/0403409), while its gaps are usually too narrow, and its spin splittings have had only one test against measurement (Sakano et al., arXiv:1205.3005)."}, "notes": ["The bands, and so the gap, were made self-consistent with spin–orbit coupling, with no atom moved.", "The crystal has an inversion, which with time reversal keeps every level twofold, so no band's spins are split.", "Coordinates of k are in the reciprocal axes of the conventional cell.", "The remaining notes are on the crystal's structure and ground state.", "In a wide-gap oxide of Ti, V, Nb, Ta, Mo or W, the gap in r²SCAN is typically 0 to 15% below the measured edge of absorption, by our tests."], "values": {"r²SCAN_gap_without_the_coupling_eV": 3.73, "r²SCAN_gap_with_the_coupling_eV": 3.7, "valence_top_at": "near k = (0.83, 0, −0.25)", "conduction_bottom_at": "zone-boundary point k = (1, 0, −0.5)", "valence_spin_splitting_meV": 0, "valence_spin_splitting_coefficient_α_eV_Å": 0, "conduction_spin_splitting_meV": 0, "conduction_spin_splitting_coefficient_α_eV_Å": 0}, "structure": {"cell": {"a": 8.804, "b": 5.468, "c": 8.98, "beta": 94.42}, "sites": [["Cs", "2a", 0, 0, 0], ["Ta", "2c", 0, 0, 0.5], ["As", "4i", 0.3646, 0, 0.6923], ["O", "4i", 0.218, 0, 0.5567], ["O", "4i", 0.3175, 0, 0.8638], ["O", "8j", 0.027, 0.2527, 0.3467]], "relaxed_in": "r²SCAN", "starting_structure": "a calculated one, made by putting other elements into a structure from the Materials Project or the Crystallography Open Database and relaxing it with the learned potential PET-OMat"}, "ground_state": {"method": "r²SCAN", "program": "dft", "energy_above_hull_meV_per_atom": 0, "magnetic_order": "none"}, "notes_on_the_results": {"notes": ["Without the coupling, neither edge is a threefold level that lies clear of the other bands, so no split-off energy is given."]}, "run_times": {"this_property": ["r²SCAN+SOC single point with band energies (12 atoms, 50 k-points, with a search for the band edges over many further k-points): 9 s on 16 vCPUs (AMD EPYC)."]}}